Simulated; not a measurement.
{"formula": "CrRh4Pt", "space_group": "Pmmm", "property": "magnetic ground state among collinear orders", "method": {"name": "r²SCAN", "program": "dft", "known_error": "On metals of V to Ni other than oxides and halides in our tests, it told rightly whether a magnet has a net moment or is an antiferromagnet in 82 of 96, made strong magnets' net moments 14% too large on average, and gave moments to 13 of 22 that have no magnetic order. Its competing phases and elements may have used any of our builds. Put on one zero, their energies agreed within 0.13 meV per atom in nine of ten, but about one magnetic run in fifty ended in another state."}, "notes": ["The moments are spins alone, and a site's is that within a sphere whose radius is about 0.4 of its atom's shortest bond.", "A label such as Rh1 counts that element's sites, in the structure's order.", "The values with spin–orbit coupling rest on a further run, with no atom moved and the spins started along c. All the others leave it out.", "r²SCAN puts the magnetic metals Cr, Fe and Co too low in energy beside many of their compounds, so one that has been made can seem unstable, most of all where that element is among its competing phases.", "Plain r²SCAN's moments in the antiferromagnetic metals that we tested were about right where the measured ones are large, but 1 to 2 μB too high where those are about 2 μB or less. Plain r²SCAN also gives moments, small or large, to many metals that have no magnetic order."], "caution": "Some of these results are doubtful; see the notes after them.", "values": {"magnetic_order": "antiferromagnetic", "kind_of_order_is_decided_in_this_method": true, "net_moment_μB_per_formula_unit": 0.0, "site_moments_μB": {"Cr": [2.64, -2.64], "Rh1": [0.08, -0.08]}, "with_spin_orbit": {"sizes_of_spin_moments_μB": {"Cr": 2.64}}, "without_it_on_the_same_k_points": {"sizes_of_spin_moments_μB": {"Cr": 2.64}}, "list_of_orders": [{"order": "the ground state's order (spins opposed in all of the Cr–Cr pairs at 2.72 Å, none at 3.79 Å and all at 8.13 Å)", "energy_meV_per_magnetic_atom": -127}, {"order": "spins opposed in all of the Cr–Cr pairs at 2.72 Å, none at 3.79 Å and half at 8.13 Å", "energy_meV_per_magnetic_atom": -113}, {"order": "spins opposed in all of the Cr–Cr pairs at 2.72 Å, half at 3.79 Å and none at 8.13 Å", "energy_meV_per_magnetic_atom": -109}, {"order": "spins opposed in all of the Cr–Cr pairs at 2.72 Å, all at 3.79 Å and none at 8.13 Å", "energy_meV_per_magnetic_atom": -108}, {"order": "parallel spins on Cr with Rh2 opposed", "energy_meV_per_magnetic_atom": 0}]}, "structure": {"cell": {"a": 2.703, "b": 3.806, "c": 8.097}, "sites": [["Cr", "1a", 0, 0, 0], ["Rh", "2q", 0, 0, 0.3246], ["Rh", "2t", 0.5, 0.5, 0.1609], ["Pt", "1h", 0.5, 0.5, 0.5]], "relaxed_in": "r²SCAN", "starting_structure": "a calculated one from the Alexandria database"}, "ground_state": {"method": "r²SCAN", "program": "dft", "energy_above_hull_meV_per_atom": 72}, "notes_on_the_results": {"notes": ["By their coarse meshes of k-points, the list's energies can be several meV off.", "Spins are opposed in all of the Cr–Cr pairs at 2.70 Å and in none at 3.81 Å. The spins form alternating (101) layers, 2.6 Å apart.", "This is the lowest state found from 14 collinear starts. The list's distances and energies, per Cr, are from rougher runs with fewer k-points, on the structure relaxed from parallel spins. With the two compared states relaxed and with the full k-points, this state lies 129 meV per Cr below parallel spins. The list leaves out further states, from −103 up."]}}